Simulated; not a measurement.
{"formula": "HgSbI", "space_group": "C2/m", "property": "electric field gradients and quadrupole couplings", "method": {"name": "r²SCAN+rVV10", "program": "dft", "known_error": "These runs use's own PAW data, which differ from the ground state's."}, "notes": ["The gradients are for atoms at rest. Vzz is the tensor's principal value of largest size. A coupling is the size of eQVzz/h, for the isotope's tabulated quadrupole moment Q (Stone, IAEA, INDC(NDS)-0833, 2021).", "Spin–orbit coupling is left out, which can move the gradients at and beside Hg, Sb and I. In our tests it moved some heavy elements' by next to nothing, and Bi's in Bi₂Se₃ by over half.", "We haven't compared a gradient at Hg with measurement, so the known error doesn't cover it."], "caution": "Some of these results are doubtful; see the notes after them.", "values": {"sites": {"Hg": {"Vzz_1e21_V_per_m2": -30.7, "asymmetry": 0.86, "Vzz_axis": "towards a neighbouring Sb", "isotope": "201Hg", "quadrupole_coupling_size_MHz": 287, "highest_NQR_line_MHz": 160}, "Sb": {"Vzz_1e21_V_per_m2": -14.9, "asymmetry": 0.61, "isotope": "121Sb", "quadrupole_coupling_size_MHz": 196, "highest_NQR_line_MHz": 55.3}, "I": {"Vzz_1e21_V_per_m2": -21.2, "asymmetry": 0.01, "isotope": "127I", "quadrupole_coupling_size_MHz": 352, "highest_NQR_line_MHz": 106}}}, "structure": {"cell": {"a": 13.755, "b": 4.169, "c": 8.076, "beta": 114.31}, "sites": [["Hg", "4i", 0.1435, 0, 0.111], ["Sb", "4i", 0.1713, 0, 0.4616], ["I", "4i", 0.4027, 0, 0.1689]], "relaxed_in": "r²SCAN+rVV10", "starting_structure": "a calculated one from the Alexandria database"}, "ground_state": {"method": "r²SCAN+rVV10", "program": "dft", "energy_above_hull_meV_per_atom": 29, "magnetic_order": "none"}, "notes_on_the_results": {"notes": ["Where the asymmetry is near 1, Vzz's sign and axis say little.", "The remaining notes are on the crystal's structure and ground state.", "At its size, the gap in r²SCAN+rVV10 is typically 20 to 40% too narrow, by our tests, and can be under half the real one."]}, "run_times": {"this_property": ["r²SCAN+rVV10 single point with electric field gradients (6 atoms, 200 k-points): 31 s on 4 vCPUs (Intel Xeon)."]}}